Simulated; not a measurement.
{"formula": "HgZnS2", "space_group": "Cm", "property": "Raman spectrum", "method": {"name": "harmonic modes at Γ, from force constants, Born charges and Raman tensors by perturbation theory in r²SCAN, with Placzek's formula for a powder's areas at 532 nm and 300 K, off resonance", "program": "The DFT code, with our own scripts for the modes, their symmetries and their areas", "known_error": "In our tests on 40 insulators, half of 110 measured Raman lines were met within 1.4%, and nine in ten within 7%; the line of largest area was the one that is measured strongest in 8 of 10 crystals (whose spectra we took from memory), and no efficiency was set against a measured one."}, "notes": ["Strongest means of largest area. Widths aren't calculated, and a narrow line may stand taller.", "Only a few kinds of bond are examined in naming a mode's motion, so it may also stretch others.", "Stability away from Γ wasn't calculated.", "The values leave out spin–orbit coupling."], "caution": "Some of these results are doubtful; see the notes after them.", "values": {"lines_allowed_by_symmetry": 21, "strongest_line_cm-1": 65, "strongest_line_percent_of_area": 28, "strongest_line_efficiency_1e-9_per_cm_per_sr": 760, "total_efficiency_1e-9_per_cm_per_sr": 2700, "lines": [{"frequency_cm-1": 22, "symmetry": "A″", "area_percent_of_strongest": null, "kinetic_energy_and_motion": "Hg 94%"}, {"frequency_cm-1": 34, "symmetry": "A′", "area_percent_of_strongest": null, "kinetic_energy_and_motion": "Hg 80%"}, {"frequency_cm-1": 43, "symmetry": "A″", "area_percent_of_strongest": null, "kinetic_energy_and_motion": "Zn 48%, Hg 33%, S 19%"}, {"frequency_cm-1": 54, "symmetry": "A′", "area_percent_of_strongest": 34, "kinetic_energy_and_motion": "Hg 80%"}, {"frequency_cm-1": 65, "symmetry": "A′", "area_percent_of_strongest": 100, "kinetic_energy_and_motion": "Zn 51%, Hg 31%, S 18%"}, {"frequency_cm-1": 73, "symmetry": "A″", "area_percent_of_strongest": 1, "kinetic_energy_and_motion": "Zn 78%, S 22%"}, {"frequency_cm-1": 121, "symmetry": "A′", "area_percent_of_strongest": 15, "kinetic_energy_and_motion": "Hg 42%, Zn 41%, S 16%"}, {"frequency_cm-1": 144, "symmetry": "A′", "area_percent_of_strongest": 5, "kinetic_energy_and_motion": "Zn 64%, Hg 23%"}, {"frequency_cm-1": 167, "symmetry": "A′", "area_percent_of_strongest": 6, "kinetic_energy_and_motion": "Zn 82%"}, {"frequency_cm-1": 202, "symmetry": "A″", "area_percent_of_strongest": 27, "kinetic_energy_and_motion": "S 83%"}, {"frequency_cm-1": 216, "symmetry": "A′", "area_percent_of_strongest": 16, "kinetic_energy_and_motion": "S 78%, Zn 18%"}, {"frequency_cm-1": 224, "symmetry": "A″", "area_percent_of_strongest": 2, "kinetic_energy_and_motion": "S 93%"}, {"frequency_cm-1": 233, "symmetry": "A′", "area_percent_of_strongest": 11, "kinetic_energy_and_motion": "S 69%, Zn 29%; stretches Zn–S"}, {"frequency_cm-1": 249, "symmetry": "A′", "area_percent_of_strongest": 18, "kinetic_energy_and_motion": "S 84%"}, {"frequency_cm-1": 271, "symmetry": "A″", "area_percent_of_strongest": 9, "kinetic_energy_and_motion": "S 80%, Zn 20%; stretches Zn–S"}, {"frequency_cm-1": 272, "symmetry": "A′", "area_percent_of_strongest": 13, "kinetic_energy_and_motion": "S 92%"}, {"frequency_cm-1": 278, "symmetry": "A″", "area_percent_of_strongest": 7, "kinetic_energy_and_motion": "S 79%, Zn 21%; stretches Zn–S"}, {"frequency_cm-1": 289, "symmetry": "A′", "area_percent_of_strongest": 39, "kinetic_energy_and_motion": "S 89%; stretches Zn–S"}, {"frequency_cm-1": 309, "symmetry": "A′", "area_percent_of_strongest": 11, "kinetic_energy_and_motion": "S 90%; stretches Zn–S"}, {"frequency_cm-1": 315, "symmetry": "A′", "area_percent_of_strongest": 31, "kinetic_energy_and_motion": "S 92%; stretches Zn–S"}, {"frequency_cm-1": 322, "symmetry": "A′", "area_percent_of_strongest": 17, "kinetic_energy_and_motion": "S 95%; stretches Zn–S"}], "optical_modes_by_where_symmetry_allows_them": {"Raman and infrared": "14A′ + 7A″"}, "mean_electronic_permittivity": 7.09}, "structure": {"cell": {"a": 13.21, "b": 3.96, "c": 6.98, "beta": 99.4}, "sites": [["Hg", "2a", 0, 0, 0], ["Hg", "2a", 0.2428, 0, 0.7271], ["Zn", "2a", 0.4916, 0, 0.4785], ["Zn", "2a", 0.7483, 0, 0.2392], ["S", "2a", 0.1968, 0, 0.0686], ["S", "2a", 0.4386, 0, 0.7799], ["S", "2a", 0.6703, 0, 0.5165], ["S", "2a", 0.9279, 0, 0.317]], "relaxed_in": "r²SCAN", "starting_structure": "a calculated one from the Alexandria database"}, "ground_state": {"method": "r²SCAN", "program": "dft", "energy_above_hull_meV_per_atom": 29, "magnetic_order": "none"}, "notes_on_the_results": {"notes": ["Its lines under 50 cm⁻¹ aren't counted among the strongest, in the shares or in the efficiencies. They lie close to the laser's own line, and their areas go nearly as the inverse square of an unsure frequency. As calculated, and in percent of the strongest line above 50 cm⁻¹, those areas are 3 at 22, 35 at 34 and 331 at 43 cm⁻¹.", "In the vibration at 65 cm⁻¹, with the largest move of an atom taken as 0.1 Å, the first-order changes of length include −0.01 to +0.02 Å for Zn–S (2.32 to 2.36 Å long, and changing most at 2.34) and −0.03 to +0.05 Å for Hg–S (2.55 to 2.57 Å long).", "For the three strongest lines above 50 cm⁻¹, the sites with at least 15% of the kinetic energy are: Zn2 (31%), Hg2 (23%) and Zn1 (20%) in the A′ line at 65 cm⁻¹; S1 (35%), S3 (27%) and S4 (19%) in the A′ line at 289 cm⁻¹; Hg1 (49%) and Hg2 (31%) in the A′ line at 54 cm⁻¹. An element's sites are numbered in the structure's order.", "With a least direct gap of only 0.90 eV in r²SCAN, the Raman strengths are rough, and in our test a gap of 1.2 eV gave ZnO the wrong strongest line. They grow fast as a gap narrows, so any error in the gap shows in them, and a laser of 2.33 eV that is near the real gap, or above it, gives other strengths, by resonance.", "Polar modes are given at their transverse frequencies, with only the Raman area that is scattered within about 15 cm⁻¹ of those. Their longitudinal and oblique waves scatter at other frequencies, up to 328 cm⁻¹, and are left out of the lines, the total and the shares.", "The remaining notes are on the crystal's structure and ground state.", "Without spin–orbit coupling, a narrow gap in r²SCAN of a compound of Sb, Te, Hg or Tl can be too wide as well as too narrow."]}, "run_times": {"this_property": ["r²SCAN DFPT Γ-point phonons, permittivity and Born charges with their ground state (8 atoms, 128 k-points, further k-points of its own for the field's response): 67 s on 16 vCPUs (AMD EPYC).", "r²SCAN DFPT Raman tensors and χ⁽²⁾ with their ground state (8 atoms, 144 k-points, 726-point k-mesh for the density and further k-points of its own for the field's response): 14 min on 16 vCPUs (AMD EPYC).", "Together these used 4.1 vCPU-hours."]}}